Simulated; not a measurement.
{"formula": "K5BrO6", "space_group": "C2/m", "property": "refractive index and optical absorption", "method": {"name": "r²SCAN by independent particles, moved to HSE06's gap, without excitons, local fields, phonons or spin–orbit coupling", "program": "dft", "known_error": "In our tests on 54 crystals with direct gaps over 1.2 eV, it missed the refractive index measured below the gap by 3% on average, while Abbe numbers were about a quarter too high, and absorption near the edge was often only half the measured."}, "notes": ["The onsets share the error of HSE06's gap. In our tests on 150 semiconductors to which it gave 1 to 4 eV, HSE06 missed the measured gap by 0.3 eV on average, and was up to about 1 eV too narrow in ionic ones.", "The remaining notes are on the crystal's structure and ground state.", "The gap in r²SCAN is typically 20 to 30% too narrow, by our tests."], "structure": {"cell": {"a": 6.404, "b": 10.861, "c": 6.157, "beta": 111.3}, "sites": [["K", "2a", 0, 0, 0], ["K", "4g", 0, 0.3326, 0], ["K", "4h", 0, 0.1657, 0.5], ["Br", "2d", 0, 0.5, 0.5], ["O", "4i", 0.3292, 0, 0.6795], ["O", "8j", 0.1799, 0.3805, 0.6864]], "relaxed_in": "r²SCAN", "starting_structure": "a guess, made by putting other elements into a structure that a learned potential had relaxed, and scaling its cell"}, "values": {"refractive_index_at_long_wavelengths": 1.72, "electronic_permittivity": 2.94, "refractive_index_at_589_nm": 1.76, "refractive_index_at_589_nm_by_polarisation": {"at 9° from a": 1.75, "along b": 1.76, "nearly perpendicular to the ab plane": 1.77}, "birefringence_at_long_wavelengths": 0.02, "birefringence_at_589_nm": 0.025, "abbe_number": null, "onset_of_direct_absorption_at_1_per_μm_eV": 3.24, "onset_above_band_gap_eV": 0.74, "onset_of_direct_absorption_at_10_per_μm_eV": 3.86, "direct_absorption_at_589_nm_per_μm": 0, "efficiency_of_an_ideal_solar_cell_0.5_μm_thick_by_direct_absorption_percent": 3.0}, "ground_state": {"method": "r²SCAN", "program": "dft", "energy_above_hull_meV_per_atom": 266, "magnetic_order": "none"}, "notes_on_the_results": {"notes": ["Every transition is moved up by 1.22 eV, which makes the least direct gap 2.56 eV, as in HSE06. The band gap in HSE06 is 2.50 eV, and without phonons nothing is absorbed between the two.", "The transition across r²SCAN's least direct gap, at Γ, is forbidden or nearly so: its Kane energy 2|p|²/m is under 0.01 eV. No transition at that point up to 3.0 eV higher has a mean Kane energy of 1 eV.", "Direct absorption that is under 1 per μm, but can still matter in a thick piece, begins at the least direct gap of 2.56 eV.", "The polarisations' onsets lie close together: their spread, from where one reaches 1 per μm to where all do, is 0.07 eV.", "Up to 10 eV, the mean ε₂, smoothed by 0.1 eV, has peaks of 1.5 at 4.2 eV, 0.37 at 5.8 eV, 2.1 at 7.9 eV and 7.7 at 9.9 eV.", "The mean index rises by 0.0395 from 656 to 486 nm, for an Abbe number of 19.2, which doesn't count, since the crystal absorbs at or near those wavelengths.", "Sunlight (AM1.5G) offers 6.2 mA/cm² above the band gap of 2.50 eV, of which a film 500 nm thick on a mirror, with no reflection at its front, absorbs 1.5 by direct transitions. With only the radiative loss of a perfect absorber with that gap, a film's efficiency would be 3.0%."]}, "run_times": {"this_property": ["HSE06 single point with band energies (12 atoms, 100 k-points, bands at 5 k-points): 42 s on 16 vCPUs (Intel Xeon).", "r²SCAN single point with independent-particle optics (12 atoms, 100 k-points, 85 bands, k·p interpolation between the k-points): 31 s on 4 vCPUs (AMD EPYC).", "r²SCAN single point with independent-particle optics (12 atoms, 100 k-points, 1 k-point for the optics, 17 empty bands): 10 s on 4 vCPUs (AMD EPYC).", "Together these used 14 vCPU-minutes."]}}